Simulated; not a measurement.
{"material": "amorphous Fe₄₈Co₂₂Ni₁₉P₁₁", "nominal_atomic_percent": {"Co": 22.0, "Fe": 48.0, "Ni": 19.0, "P": 11.0}, "how_its_cells_were_made": "The learned potential PET-OMat-S 1.0 cooled 4 melts of about 100 atoms (starting temperature 1600 to 1900 K) at 18 to 56 K/ps, with its pressure corrected to DFT's, to 45% of their starting temperature, and then to 300 K in a few ps. VASP, in r²SCAN at one k-point, with collinear spin from a ferromagnetic start, then relaxed each glass's atoms and volume at 0 K. So fast a quench leaves more disorder than a real glass has, and the composition may really crystallise or unmix.", "cell": "Number 3 of 4. One cell's values scatter about the glass's.", "atoms_in_the_cell": {"Co": 21, "Fe": 47, "Ni": 19, "P": 11}, "structure": {"method": "A learned potential's quench, relaxed in r²SCAN by VASP.", "cubic_cell_side_angstrom": 10.416, "positions_angstrom": {"Co": [[8.1, 1.02, 6.59], [1.34, 9.81, 0.61], [5.54, 5.07, 0.26], [8.98, 8.72, 3.43], [0.05, 0.68, 7.51], [6.38, 8.35, 3.84], [2.06, 6.72, 5.89], [2.0, 0.61, 4.57], [9.33, 10.28, 0.84], [1.58, 7.72, 9.96], [1.95, 7.84, 1.9], [1.02, 4.05, 2.41], [6.84, 2.71, 7.8], [0.68, 1.63, 1.3], [6.37, 3.55, 1.93], [5.98, 0.62, 8.05], [7.84, 5.5, 0.46], [3.81, 0.08, 6.79], [2.02, 5.77, 8.55], [5.99, 9.81, 6.09], [6.54, 6.66, 8.84]], "Fe": [[5.41, 2.29, 10.27], [1.34, 2.56, 8.81], [8.12, 4.86, 8.65], [2.88, 8.2, 8.0], [5.12, 1.78, 2.85], [8.03, 8.85, 5.57], [3.42, 4.02, 9.51], [10.0, 6.37, 9.69], [8.26, 2.27, 4.39], [9.75, 0.22, 5.04], [8.46, 3.83, 6.35], [7.03, 0.21, 3.96], [3.69, 8.87, 0.32], [1.99, 10.34, 8.82], [8.01, 7.98, 10.21], [4.07, 8.29, 5.67], [2.94, 10.29, 2.34], [4.09, 2.24, 7.98], [5.5, 4.43, 8.51], [1.62, 9.42, 6.32], [8.97, 3.04, 1.85], [3.46, 2.3, 5.29], [0.6, 9.76, 2.95], [10.35, 5.61, 5.8], [2.98, 5.97, 3.36], [3.91, 3.97, 1.57], [0.63, 7.41, 7.64], [10.12, 3.91, 10.31], [0.18, 2.74, 6.09], [8.11, 6.53, 4.66], [4.05, 6.58, 9.52], [7.46, 9.32, 1.76], [0.05, 4.66, 7.92], [4.24, 8.06, 2.96], [0.28, 2.08, 3.67], [7.9, 0.78, 9.49], [2.67, 2.26, 2.85], [7.57, 9.16, 8.08], [4.56, 3.89, 3.85], [8.74, 6.88, 7.28], [10.05, 9.01, 9.25], [4.39, 10.35, 4.33], [5.95, 1.78, 5.61], [1.67, 4.15, 4.63], [5.68, 5.84, 2.6], [9.9, 5.68, 1.72], [2.49, 3.96, 7.09]], "Ni": [[10.03, 8.0, 1.28], [6.8, 5.43, 6.64], [6.04, 9.84, 10.29], [6.82, 4.19, 4.52], [5.17, 8.61, 8.22], [1.89, 5.55, 0.65], [5.07, 3.85, 6.29], [7.81, 7.07, 2.22], [2.2, 8.47, 4.2], [3.08, 1.44, 0.19], [9.21, 2.58, 8.4], [5.35, 6.33, 4.88], [7.18, 1.29, 1.44], [5.83, 7.51, 0.74], [7.56, 3.18, 10.18], [9.59, 4.32, 4.03], [0.64, 6.51, 3.56], [4.33, 6.27, 7.19], [10.36, 8.01, 5.25]], "P": [[1.91, 3.29, 0.56], [9.66, 9.18, 7.0], [3.79, 6.55, 1.29], [3.56, 5.17, 5.44], [8.99, 0.71, 2.79], [7.89, 4.95, 2.79], [4.21, 0.09, 9.19], [6.32, 7.55, 6.57], [5.26, 9.98, 2.05], [2.0, 1.45, 6.87], [10.32, 0.99, 9.68]]}}, "density": {"method": "The volume that VASP's r²SCAN gave after the learned potential's quench.", "known_error": "Against 31 measured amorphous metals it was 3% high on average, and its root-mean-square error in a change was 9%.", "g_per_cm3": 7.81}}